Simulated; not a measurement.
{"formula": "Ca2SiO4", "space_group": "P2_1/c", "property": "Seebeck coefficient against doping and temperature", "of": {"carriers": "holes"}, "method": {"name": "Boltzmann equation at a constant relaxation time, on HSE06's bands with spin–orbit coupling, as our own script fitted them to its levels and r²SCAN's", "program": "The DFT code and BoltzTraP2 26.3.1", "known_error": "In our only tests with gaps over 1 eV in r²SCAN, on three oxides and TiCoSb, whose gaps reach 2.2 eV, it fell short of all 14 measured coefficients, typically by a third. Our checks add no k-points between the lines that a note describes, so a value can occasionally be off by several times what they show, above all where many bands cross near an edge, as in a supercell."}, "notes": ["Each mass is that of one parabolic band with as many holes and the same conductivity or Seebeck coefficient.", "The values without an axis are for grains of all orientations side by side. In so low a symmetry the axes are the conductivity's principal ones, which are found anew at each doping and temperature.", "While one sign of carrier conducts, the coefficient depends on how the relaxation time changes with energy, and not on its length. The second set of values has scattering in proportion to the density of states, which in doped crystals missed measurements by more, nearly always falling short, and sometimes had the wrong sign.", "Doping only moves the Fermi level in the static crystal's bands, which is crude at 10²¹ per cm³. Phonon drag and polarons are left out, and whether the crystal can be so doped or so heated isn't calculated.", "The remaining notes are on the crystal's structure and ground state.", "A real form can lie above another if it is made at high pressure or temperature. DFT can also misrank two forms, as r²SCAN puts rutile above anatase, and hcp Co above bcc.", "The gap in r²SCAN is typically 20 to 30% too narrow, by our tests."], "caution": "Some of these results are doubtful; see the notes after them.", "values": {"net_doping_per_cm3": [1e+18, 1e+19, 1e+20, 1e+21], "seebeck_coefficient_microvolt_per_K": {"300 K": [772, 574, 375, 171], "600 K": [821, 622, 424, 225], "900 K": [850, 652, 453, 254]}, "seebeck_coefficient_with_scattering_by_density_of_states_microvolt_per_K": {"300 K": [790, 592, 393, 190], "600 K": [822, 624, 425, 224], "900 K": [843, 645, 446, 246]}, "seebeck_coefficient_by_axis_microvolt_per_K": {"best conducting": {"300 K": [756, 558, 358, 151], "600 K": [802, 603, 405, 206], "900 K": [834, 635, 437, 238]}, "second": {"300 K": [805, 607, 408, 211], "600 K": [843, 645, 446, 245], "900 K": [861, 663, 464, 263]}, "third": {"300 K": [810, 612, 413, 210], "600 K": [855, 657, 458, 258], "900 K": [881, 682, 484, 285]}}, "conductivity_over_relaxation_time_1e18_per_ohm_m_s": {"300 K": [0.0018, 0.018, 0.17, 1.6], "600 K": [0.0013, 0.013, 0.13, 1.2], "900 K": [0.001, 0.01, 0.1, 0.99]}, "conductivity_over_relaxation_time_by_axis_1e18_per_ohm_m_s": {"best conducting": {"300 K": [0.0036, 0.036, 0.36, 3.2], "600 K": [0.0023, 0.023, 0.23, 2.1], "900 K": [0.0017, 0.017, 0.17, 1.6]}, "second": {"300 K": [0.00095, 0.0095, 0.095, 0.94], "600 K": [0.0009, 0.009, 0.09, 0.89], "900 K": [0.00078, 0.0078, 0.078, 0.76]}, "third": {"300 K": [0.00069, 0.0069, 0.069, 0.7], "600 K": [0.00069, 0.0069, 0.069, 0.69], "900 K": [0.00064, 0.0064, 0.064, 0.64]}}, "fermi_level_below_the_valence_band_top_eV": {"300 K": [-0.19, -0.13, -0.07, -0.01], "600 K": [-0.42, -0.3, -0.18, -0.05], "900 K": [-0.66, -0.48, -0.3, -0.11]}, "conductivity_mass_in_electron_masses": {"300 K": [16, 16, 16, 17], "600 K": [22, 22, 22, 23], "900 K": [27, 27, 27, 28]}, "seebeck_mass_in_electron_masses": {"300 K": [8.6, 8.6, 8.5, 7.4], "600 K": [6.3, 6.3, 6.3, 5.9], "900 K": [5.3, 5.3, 5.3, 5.1]}, "highest_power_factor_over_relaxation_time_1e10_W_per_m_K2_s": {"300 K": 4.8, "600 K": 6.2, "900 K": 6.4}, "doping_at_that_power_factor_per_cm3": {"300 K": 8e+20, "600 K": 1e+21, "900 K": 1e+21}, "seebeck_coefficient_at_that_power_factor_microvolt_per_K": {"300 K": 192, "600 K": 225, "900 K": 254}, "gap_of_these_bands_eV": 6.13}, "structure": {"cell": {"a": 8.336, "b": 9.636, "c": 9.965, "beta": 97.06}, "sites": [["Ca", "4e", 0.1234, 0.0491, 0.2904], ["Ca", "4e", 0.1716, 0.0788, 0.9284], ["Ca", "4e", 0.3206, 0.0745, 0.5965], ["Ca", "4e", 0.3996, 0.7171, 0.5624], ["Si", "4e", 0.0199, 0.7042, 0.9299], ["Si", "4e", 0.4519, 0.0691, 0.1934], ["O", "4e", 0.0659, 0.1217, 0.7042], ["O", "4e", 0.0393, 0.6304, 0.4019], ["O", "4e", 0.1136, 0.1926, 0.4627], ["O", "4e", 0.1912, 0.6275, -0.0174], ["O", "4e", 0.2868, -0.0139, 0.1337], ["O", "4e", 0.4006, 0.0355, 0.8308], ["O", "4e", 0.4508, 0.0905, 0.3572], ["O", "4e", 0.4611, 0.217, 0.1172]], "relaxed_in": "r²SCAN", "starting_structure": "a measured one from the Crystallography Open Database"}, "ground_state": {"method": "r²SCAN", "program": "dft", "energy_above_hull_meV_per_atom": 16, "magnetic_order": "none"}, "notes_on_the_results": {"notes": ["The holes are so heavy that they may hop rather than move in bands, which the calculation assumes.", "The bands are r²SCAN's, corrected by a fit to HSE06's own levels at 34 k-points. Near the edges the fit misses a point that is left out of it by about 2 meV, on average.", "The bands have a gap of 6.13 eV, against a gap of 5.06 eV in r²SCAN with spin–orbit coupling.", "Within 0.3 eV of their top, the valence bands have maxima at the zone-boundary point k = (0, 0.5, 0) (one valley, shared by 2 bands), at Γ (one valley, 0.07 eV lower), at the zone-boundary point k = (0, 0.5, 0.5) (one valley, 0.09 eV lower), at the zone-boundary point k = (0, 0.5, 0) (one valley, shared by 2 bands, 0.12 eV lower) and further off at other points. Here k is in the reciprocal axes of the conventional cell. Valleys with a barrier of under 15 meV between them count as one. Where two bands cross, the interpolation can make the crossing look like a valley.", "The sums count the calculated bands' states within 1.2 eV of the band edges, with BoltzTraP2's limit on the Fermi function's argument (fd._FD_XMAX) set to 60. For the second set, our script finds the mean squared velocity at each energy in bins of 0.005 meV, on up to eight randomly shifted k-meshes.", "BoltzTraP2 interpolated the bands from 296 k-points that symmetry leaves distinct, and misses further points near the edges by about 2 meV. The crystal's lattice planes lie up to 9.9 Å apart, so each k-point near a band edge was put on a line of 12 across the zone, at right angles to those planes. As a check, the sums were repeated with lines of half as many, and with a Fourier series that is smoother from one line to the next, each time with other random shifts. That changes the given tables of Seebeck coefficients and conductivities by 4% or less, with a coefficient's size taken as at least 86 μV/K and at most 500.", "The highest power factor is sought among the dopings of 10¹⁷ to 10²¹ per cm³ that give the coefficient the carriers' own sign, and leave the Fermi level within 0.5 eV of the gap. At 600 and 900 K it is still rising at one of those limits.", "The remaining notes are on the crystal's structure and ground state.", "The crystal lies 16 meV per atom above another structure of this formula, a measured one (COD 9014595) in space group Pnma."]}, "run_times": {"this_property": ["r²SCAN+SOC single point with band energies, 6 runs (56 atoms, 12 k-points): from 38 s (bands at 4 k-points) to 3.6 min (bands at 34 k-points) on 16 vCPUs, summing to 11 min.", "Gaussian-process model of a hybrid's correction to the bands, 3 runs: 1 to 2 s each on 4 vCPUs (AMD EPYC), summing to 4 s.", "HSE06+SOC single point with band energies, 5 runs (56 atoms, 6 k-points, bands at 6 k-points, light settings): 5.1 to 12 min each on 32 vCPUs (Intel Xeon), summing to 41 min.", "r²SCAN+SOC single point with band energies, 5 runs (56 atoms, 12 k-points): from 5.0 min (bands at 41 k-points) to 7.4 min (bands at 42 k-points) on 16 vCPUs (Intel Xeon), summing to 29 min.", "BoltzTraP2, band interpolation and Boltzmann transport, 3 runs (56 atoms, 38 bands): from 21 s to 41 s (both of those: 296 irreducible k-points) on 4 vCPUs (AMD EPYC), summing to 99 s.", "BoltzTraP2, band interpolation and search for valleys (56 atoms, 38 bands, 94 irreducible k-points): 3 s on 4 vCPUs (AMD EPYC).", "Together these used 33 vCPU-hours."]}}